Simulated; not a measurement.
{"material": "amorphous Al₇₅La₁₈Hf₇ oxide", "family": "amorphous high-κ oxides", "design": {"base": "Al", "second": "Hf", "second_percent": 7, "third": "La", "third_percent": 18, "fourth": null, "fourth_percent": 0, "nitrogen": 0}, "nominal_atomic_percent": {"Al": 29.59, "Hf": 2.76, "La": 7.1, "O": 60.55}, "method": "One cell of this glass, which learned potentials quenched from the melt and DFT then relaxed. One cell's values scatter about the glass's. Springs kept the hot anions from pairing. So fast a quench leaves more disorder than a real glass has, and the composition may really crystallise or unmix. VASP then calculated the cells in r²SCAN+rVV10 at one k-point, without spin. A cell counts as relaxed if no force is over 0.15 eV/Å. A learned potential proposes how the ions follow a strain or a field, and directions in which it slides are pinned. That can leave one cell's modulus a fifth too high. The moduli are Voigt's averages, an upper bound. Neighbours are counted within 1.32 times the cation's usual distance to its three nearest anions, and their means are over the cations. The mean bond length averages each kind of bond's median. The formation energy is from the elements' crystals and molecules, whose runs had their own cutoff and k-meshes, with no correction. The electrons' responses are plain r²SCAN's. The spectrum is of independent electrons on a finer mesh, with the empty bands raised by HSE06's shift. Tauc's line is fitted where α is 30,000 to 200,000 per cm, and no gap is given where it ends well below the cells' lowest transitions. The index is at 633 nm, from ε∞ in a finite field, with that spectrum's dispersion.", "check_against_measurements": {"summary": "Against measurements on dense films and bulk glasses of oxides and oxynitrides, this method's mean error, and its root-mean-square error in a change, were: density 1% low and 5% (45 cases); Young's modulus 18% low and 21% (29 cases); index 1% high and 3% (34 cases); dielectric constant κ 3% low and 37% (76 cases); Tauc gap 13% low and 23% (31 cases, and 1 with no value). Over amorphous materials of all sorts, they were 1% high and 2% for 50 bond lengths, and 1% high and 13% for 53 coordination numbers. No formation energy or thermal conductivity was compared.", "properties": {"density": {"bar": "met", "least_change_taken_as_resolved": "12%"}, "Young's modulus": {"bar": "missed, with an error in a change of 21% (23% among films), against a bar of 11% and 64% for predicting no change", "least_change_taken_as_resolved": "26%"}, "refractive index": {"bar": "missed, with an error in a change of 4.1% among films, against a bar of 3.5% and 19% for predicting no change", "least_change_taken_as_resolved": "7%"}, "dielectric constant κ": {"bar": "missed, with an error in a change of 37% (45% among films), against a bar of 15% and 90% for predicting no change", "least_change_taken_as_resolved": "57%"}, "Tauc gap": {"bar": "missed, with an error in a change of 23%, against a bar of 9% and 39% for predicting no change", "least_change_taken_as_resolved": "26%"}, "mean bond length": {"bar": "missed, with an error in a change of 2.7% among films, against a bar of 2% and 22% for predicting no change", "least_change_taken_as_resolved": "4%"}, "mean coordination number": {"bar": "missed, with an error in a change of 13% (15% among films), against a bar of 10% and 69% for predicting no change", "least_change_taken_as_resolved": "17%"}}}, "atoms_in_the_cell": {"Al": 29, "Hf": 2, "La": 7, "O": 58}, "density_g_per_cm3": 4.208, "youngs_modulus_gpa": 121.63, "mean_coordination": 5.105, "mean_bond_length_angstrom": 2.007, "formation_energy_ev_per_atom": -3.36, "static_dielectric_constant": 11.09, "refractive_index": 1.757, "tauc_gap_ev": 6.029, "bulk_modulus_gpa": 104.69, "shear_modulus_gpa": 46.553, "electronic_dielectric_constant": 3.033, "hse06_gap_between_levels_at_gamma_ev": 5.571, "failures": [], "structure_from_the_learned_potential": {"cubic_cell_side_angstrom": 10.616, "positions_angstrom": {"Al": [[9.782, 0.02, 3.423], [0.745, 9.66, 0.462], [5.971, 3.598, 2.665], [10.328, 1.859, 0.173], [4.11, 4.578, 8.35], [2.195, 3.681, 0.236], [7.138, 4.921, 9.158], [8.623, 1.132, 6.14], [9.671, 7.537, 2.023], [0.623, 5.281, 2.441], [1.064, 1.646, 2.271], [3.263, 3.569, 2.941], [2.006, 1.409, 4.867], [9.316, 8.596, 4.994], [2.491, 7.546, 2.06], [6.511, 2.359, 7.731], [1.346, 4.826, 5.076], [5.026, 8.178, 4.334], [6.633, 8.386, 1.43], [10.399, 7.621, 9.539], [7.854, 7.831, 7.552], [5.84, 10.236, 6.849], [3.429, 10.425, 6.17], [4.97, 5.905, 0.484], [7.47, 1.03, 1.608], [4.018, 3.117, 5.77], [1.941, 8.337, 4.886], [9.994, 4.829, 10.536], [7.773, 5.426, 1.662]], "Hf": [[9.309, 3.007, 3.587], [3.643, 6.714, 6.499]], "La": [[3.771, 8.584, 9.744], [4.041, 10.506, 2.692], [0.84, 2.838, 7.742], [4.528, 1.824, 10.119], [8.779, 5.104, 6.361], [0.56, 9.792, 7.49], [8.216, 10.49, 9.455]], "O": [[2.305, 10.189, 4.515], [9.57, 1.017, 7.592], [9.613, 5.642, 1.699], [8.598, 1.559, 0.396], [1.071, 4.881, 0.742], [6.5, 1.447, 9.205], [1.839, 0.863, 6.665], [0.32, 8.448, 5.529], [0.339, 4.701, 6.612], [7.853, 7.213, 1.915], [2.804, 3.659, 9.186], [0.105, 0.277, 9.915], [5.764, 7.507, 0.15], [6.885, 1.064, 6.552], [10.393, 2.83, 1.89], [3.906, 1.387, 5.329], [7.436, 6.265, 8.097], [7.216, 9.994, 1.011], [4.342, 10.502, 7.757], [7.689, 4.057, 3.004], [10.362, 3.265, 9.728], [4.723, 3.6, 3.972], [0.294, 1.438, 4.041], [3.834, 6.438, 8.465], [8.422, 1.142, 3.088], [5.401, 4.761, 9.666], [2.104, 4.778, 3.309], [1.653, 1.992, 0.558], [5.949, 5.138, 1.736], [10.038, 8.382, 0.508], [3.299, 8.041, 3.623], [9.449, 8.834, 3.258], [5.695, 8.736, 2.855], [2.021, 6.484, 5.328], [4.885, 2.959, 7.494], [3.43, 6.638, 0.906], [5.261, 6.891, 5.431], [2.607, 1.899, 3.078], [8.094, 4.799, 0.0], [5.983, 1.993, 1.867], [9.104, 10.346, 5.204], [3.685, 3.668, 1.232], [0.241, 0.099, 1.916], [8.321, 7.502, 5.869], [3.693, 4.723, 6.575], [2.143, 3.186, 5.391], [6.805, 9.168, 7.792], [7.565, 3.721, 7.915], [0.842, 7.088, 2.567], [9.311, 8.454, 8.392], [10.209, 5.976, 9.262], [4.356, 10.463, 0.403], [1.304, 8.562, 9.426], [2.807, 8.669, 6.511], [2.283, 9.116, 1.249], [10.388, 4.712, 4.059], [5.047, 9.656, 5.347], [8.82, 2.763, 5.517]]}}, "structure_relaxed_by_dft": {"cubic_cell_side_angstrom": 10.625, "positions_angstrom": {"Al": [[9.798, 0.01, 3.418], [0.745, 9.664, 0.461], [5.991, 3.603, 2.672], [10.343, 1.863, 0.169], [4.107, 4.583, 8.352], [2.194, 3.682, 0.22], [7.148, 4.921, 9.165], [8.623, 1.129, 6.144], [9.678, 7.539, 2.016], [0.629, 5.288, 2.438], [1.08, 1.638, 2.263], [3.275, 3.582, 2.935], [2.011, 1.42, 4.866], [9.313, 8.609, 4.989], [2.49, 7.556, 2.071], [6.517, 2.361, 7.735], [1.344, 4.834, 5.073], [5.024, 8.181, 4.349], [6.64, 8.386, 1.443], [10.416, 7.627, 9.542], [7.86, 7.837, 7.56], [5.839, 10.246, 6.863], [3.426, 10.442, 6.182], [4.968, 5.899, 0.489], [7.481, 1.024, 1.609], [4.014, 3.128, 5.78], [1.935, 8.349, 4.887], [10.01, 4.835, 10.549], [7.788, 5.421, 1.661]], "Hf": [[9.334, 2.997, 3.584], [3.61, 6.726, 6.526]], "La": [[3.771, 8.585, 9.789], [4.066, 10.526, 2.734], [0.808, 2.836, 7.725], [4.542, 1.836, 10.147], [8.772, 5.111, 6.353], [0.553, 9.801, 7.49], [8.237, 10.498, 9.469]], "O": [[2.31, 10.209, 4.523], [9.571, 1.002, 7.599], [9.628, 5.647, 1.69], [8.613, 1.554, 0.398], [1.077, 4.877, 0.743], [6.509, 1.449, 9.209], [1.839, 0.873, 6.68], [0.312, 8.471, 5.522], [0.324, 4.709, 6.597], [7.863, 7.208, 1.915], [2.809, 3.645, 9.182], [0.107, 0.277, 9.921], [5.765, 7.507, 0.165], [6.887, 1.066, 6.559], [10.407, 2.819, 1.88], [3.898, 1.396, 5.337], [7.445, 6.272, 8.111], [7.229, 9.994, 1.017], [4.341, 10.506, 7.772], [7.713, 4.057, 3.001], [10.384, 3.27, 9.733], [4.732, 3.607, 3.974], [0.301, 1.44, 4.037], [3.817, 6.437, 8.491], [8.439, 1.141, 3.083], [5.407, 4.764, 9.666], [2.109, 4.784, 3.314], [1.663, 1.989, 0.552], [5.963, 5.132, 1.73], [10.05, 8.387, 0.502], [3.297, 8.059, 3.629], [9.452, 8.838, 3.251], [5.701, 8.733, 2.869], [2.005, 6.493, 5.334], [4.9, 2.98, 7.485], [3.438, 6.644, 0.929], [5.232, 6.904, 5.462], [2.614, 1.913, 3.08], [8.109, 4.792, 10.622], [5.996, 1.989, 1.885], [9.107, 10.36, 5.197], [3.685, 3.677, 1.221], [0.255, 0.09, 1.92], [8.33, 7.509, 5.877], [3.677, 4.733, 6.581], [2.136, 3.194, 5.394], [6.813, 9.179, 7.797], [7.574, 3.726, 7.913], [0.839, 7.097, 2.568], [9.316, 8.461, 8.402], [10.224, 5.981, 9.276], [4.351, 10.493, 0.44], [1.307, 8.581, 9.425], [2.801, 8.685, 6.514], [2.281, 9.111, 1.24], [10.399, 4.71, 4.044], [5.049, 9.674, 5.351], [8.854, 2.754, 5.52]]}}, "run_times": ["melt and quench on the learned potential PET-MAD-S 1.6 (with VASP's single points, to correct its pressure), 6 runs (96 to 99 atoms): 6,778 to 10,557 s each on 4 vCPUs (AMD EPYC).", "r²SCAN+rVV10 relaxation in VASP, 6 runs (96 to 99 atoms): 262 to 1,161 s each on 16 vCPUs (AMD EPYC, Intel Xeon).", "r²SCAN response to a field in VASP, 4 runs (96 to 99 atoms): 1,469 to 3,063 s each on 16 vCPUs (AMD EPYC).", "r²SCAN+rVV10 force constants in VASP, 4 runs (96 to 99 atoms): 520 to 997 s each on 16 vCPUs (AMD EPYC, Intel Xeon).", "r²SCAN+rVV10 elastic constants in VASP, 6 runs (96 to 99 atoms): 755 to 1,351 s each on 16 vCPUs (AMD EPYC).", "HSE06 levels in VASP, 4 runs (96 to 99 atoms): 114 to 240 s each on 16 vCPUs (AMD EPYC, Intel Xeon).", "r²SCAN optical spectrum in VASP, 4 runs (96 to 99 atoms): 716 to 1,004 s each on 16 vCPUs (AMD EPYC)."]}